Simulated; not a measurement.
{"formula": "AgAu2AlTe4", "space_group": "I-42m", "property": "electric field gradients and quadrupole couplings", "method": {"name": "r²SCAN+rVV10", "program": "dft", "known_error": "These runs use's own PAW data, which differ from the ground state's."}, "notes": ["The gradients are for atoms at rest. Vzz is the tensor's principal value of largest size. A coupling is the size of eQVzz/h, for the isotope's tabulated quadrupole moment Q (Stone, IAEA, INDC(NDS)-0833, 2021).", "Spin–orbit coupling is left out, which can move the gradients at and beside Au and Te. In our tests it moved some heavy elements' by next to nothing, and Bi's in Bi₂Se₃ by over half."], "caution": "Some of these results are doubtful; see the notes after them.", "values": {"sites": {"Ag": {"Vzz_1e21_V_per_m2": 1.15, "asymmetry": 0.0}, "Au": {"Vzz_1e21_V_per_m2": -2.12, "asymmetry": 0.0, "Vzz_axis": "along c", "isotope": "197Au", "quadrupole_coupling_size_MHz": 28.0, "highest_NQR_line_MHz": 14.0}, "Al": {"Vzz_1e21_V_per_m2": -0.2, "asymmetry": 0.0, "isotope": "27Al", "quadrupole_coupling_size_MHz": 0.72, "highest_NQR_line_MHz": 0.216}, "Te": {"Vzz_1e21_V_per_m2": -13.4, "asymmetry": 0.44}}}, "structure": {"cell": {"a": 6.174, "c": 12.52}, "sites": [["Ag", "2a", 0, 0, 0], ["Au", "4d", 0, 0.5, 0.25], ["Al", "2b", 0, 0, 0.5], ["Te", "8i", 0.2433, 0.2433, 0.376]], "relaxed_in": "r²SCAN+rVV10", "starting_structure": "a calculated one from the Alexandria database"}, "ground_state": {"method": "r²SCAN+rVV10", "program": "dft", "energy_above_hull_meV_per_atom": 117, "magnetic_order": "none"}, "notes_on_the_results": {"notes": ["By Löwdin's projections in the DFT code, Au's d orbitals hold 9.71 electrons, and dxy + dx²−y² − (dxz + dyz)/2 − dz² is +0.03, with z along the axis of Vzz. These counts move charge from anions to cations, so they compare only between sites with like neighbours, and to about 0.03 electron. A positive imbalance makes Vzz more positive, but uneven p orbitals, which aren't counted, often outweigh it.", "The gradient at Au is less sure than the known error says. Those of linear gold(I) were 11 to 38% too small, and those of square-planar gold(III) up to 1.9 mm/s off, most of all where the measured one is near zero.", "At Ag, Al and Te, a coarser mesh of k-points may change the gradient by up to a quarter, or by 0.04 × 10²¹ V/m² where it is small."]}, "run_times": {"this_property": ["r²SCAN+rVV10 single point with electric field gradients (8 atoms, 2,025 k-points): 84 s on 4 vCPUs (Intel Xeon).", "r²SCAN+rVV10 single point with electric field gradients on a coarser k-mesh as a check (8 atoms, 864 k-points): 91 s on 4 vCPUs (Intel Xeon).", "r²SCAN+rVV10 single point (8 atoms, 392 k-points): 44 s on 4 vCPUs (AMD EPYC).", "Together these used 15 vCPU-minutes."]}}